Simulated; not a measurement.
{"fragment": "I", "formula": "I", "covered_by": "I*, 8 in the cell, or 6.4 a nm²", "face": "tetragonal WSi₂(112)", "about": "Part of a network of reactions for the thermal atomic layer deposition of WSi2 on itself. The slab was cut from the crystal at rev-vdW-DF2's lattice (a = 3.226, c = 7.858 Å), and is 8.4 Å thick, with its lowest 57% of atoms held and Si outermost. In rev-vdW-DF2 it had the lowest surface energy of 19 endings of 9 low-index faces that aren't polar, each in its smallest cell, at chemical potentials midway between those of the film's equilibria with its two neighbouring solids. In rev-vdW-DF2's tests of this slab with Cl, CO and an adatom, a finer k-mesh than the energies' moved an energy of adsorption by up to 0.005 eV (0.3%), a wider cell (where the site was the same) by 0.04 eV (2.4%), and more held layers by 0.09 eV (5.5%), where the percentages are of those energies' mean size. Its outer atoms shift off their symmetric places, in patterns that lie within 0.02 eV a cell of one another. The film is taken to be this form of the crystal, though it may grow in another, or be amorphous.", "method": "Plane-wave PAW DFT in our DFT code. rev-vdW-DF2 made the structures and vibrations, from starts that learned potentials proposed, and r²SCAN+rVV10, optB88-vdW and RPBE are single points on those structures. optB88-vdW is close kin to rev-vdW-DF2, so their agreement shows little. RPBE has no dispersion, so it binds large fragments too weakly, to the slab and to each other. A star marks what is adsorbed. Energies are electronic, with no zero-point energy unless they say so. PET-MAD ran with D3 dispersion. The slab is W24Si60, with its lowest 48 atoms held, in a cell of 1.24 nm² by 25 Å, with a dipole correction. Its k-mesh is 2×2 shifted for structures and 3×3 for energies, which are extrapolated from a Gaussian smearing of 0.2 eV. Each energy had a search for lower electronic states. rev-vdW-DF2's also tested for a magnet, and the other methods have spin only where it found one. In a bond or a structure the slab's atoms are marked (s) and the layer's (l), and z is from the slab's highest atom under the layer alone. Atoms count as bonded within 1.22 times the sum of their covalent radii plus 0.1 Å, and hollows of different stacking aren't told apart. Wavenumbers are with the slab held still, so by the reduced mass the stretch of a bond to one of its atoms is too low, by up to about half where that atom is much the lighter. The layer is held still too, so the stretch of a heavy atom's bond to one of its light atoms can be several times too low. The layer's copies are spectators, and whatever the equation names is added to them. Every structure has that same count, which stay whole on the slab but are arranged anew, and its energy is taken against the layer alone, as its own search arranged it, which needn't be the lowest way. What is added can squeeze the spectators into the rest of a small cell, which can cost more than on a wide face at this coverage. Only a metal atom that is added, bare or in a complex, may bond to spectators, and not if one of its ligands is their like. Any other bond to one counts as another species, and so as another step. Whether such a layer would form, or last at a process's temperature, isn't tested here.", "the_layer_alone_in_rev-vdW-DF2": {"copies_by_their_bonds": {"I to 1 Si": 6, "I to 1 Si and 1 W": 2}, "it_rebuilds_the_face": "It moves atoms of the slab by up to about 0.9 Å."}, "known_errors": ["Against 9 binding energies of H, O and small molecules on Ru, Rh and Ir, derived from measurements, the mean absolute error was 0.33 eV (29% of the mean size) in rev-vdW-DF2, 0.49 (43%) in r²SCAN+rVV10, 0.33 (29%) in optB88-vdW and 0.29 (25%) in RPBE. In rev-vdW-DF2, all of them were too strong. RPBE's error is mostly that of NH₃ and two alkanes, which it binds too weakly or not at all. In rev-vdW-DF2, 7 differences between them of over 0.2 eV (0.61 on average) were 25% off, and 100% had the right sign. So rev-vdW-DF2 missed our pass mark (0.2 eV and 25%, with differences under 50% off and 85% right in sign). Trends between faces are barely tested. No measured case had a halogen, a precursor or a large ligand, or was on Mo or a compound.", "That check is of clean faces. Among spectators only two values were checked, water's binding among O on Ru and CO's barrier to burning among O on Rh (with 0.44 of a layer, against the measured 0.5), and the mean absolute error was 0.18 eV (20% of the mean size) in rev-vdW-DF2, 0.33 (37%) in r²SCAN+rVV10, 0.18 (21%) in optB88-vdW and 0.27 (30%) in RPBE. These are too few for a pass.", "A lower arrangement may exist. A fragment that is no step's reactant has seldom had such a start.", "Of 161 random states and tops on covered faces, a search twice as long from another seed found one lower by over 0.1 eV for 29 (18%), by 1.12 eV at most, and only a higher one for 25. It found one for 1 of the 2 that had none.", "In 14 random cases with no spin in the narrower cells, VASP's r²SCAN+rVV10 gave the saddles' heights over their two ends within 0.008 eV of this program's on average (1.0% of their mean size), and 0.04 eV at worst."], "search": "The learned potential PET-MAD relaxed 118 starts, and then 64 changes to the lowest. Some were set aside, as one of the slab's atoms left its site (13 starts); it bonded to a spectator (6 starts); two spectators came within bonding distance (1 start). Another learned potential relaxed the lowest again. DFT relaxed 3 of the proposed structures.", "reaction": "I(g) → I*", "its_energy_eV": {"covered": {"rev-vdW-DF2": -2.08, "r²SCAN+rVV10": -2.12, "optB88-vdW": -2.11, "RPBE": -1.1, "range": "1.02 eV, 55% of their mean size (0.04 eV without RPBE)", "signs": "agree"}, "clean": {"rev-vdW-DF2": -2.75, "r²SCAN+rVV10": -2.84, "optB88-vdW": -2.76, "RPBE": -2.35}}, "rise_from_the_clean_face_eV": {"rev-vdW-DF2": 0.67, "r²SCAN+rVV10": 0.72, "optB88-vdW": 0.64, "RPBE": 1.25, "range": "0.61 eV, 74% of their mean size (0.08 eV without RPBE)", "signs": "agree"}, "in_rev-vdW-DF2": {"bonded": "I to 1 Si and 1 W", "bonded_on_the_clean_face": "I to 1 Si", "bonds_to_the_slab_Å": {"I1–Si(s)": [2.56], "I1–W(s)": [2.83]}, "bader_charge_e": -0.3, "work_function_eV": {"the_layer_alone": 5.05, "with_it": 4.92}, "wavenumbers_cm-1": "57 114 140", "to_the_nearest_spectators_Å": ["I1–I(l) 3.59", "I1–I(l) 3.80", "I1–I(l) 4.03"], "structure_Å": "I1 0.00 0.00 1.23; W(s) 0.80 0.81 -1.37; Si(s) -1.27 -2.17 0.75; I(l) 2.50 2.27 2.43; I(l) -0.96 -3.23 2.97; I(l) -3.79 -0.51 2.52"}, "notes_on_the_results": {"doubts": ["I*, with the layer, moves an atom of the slab by about 1.7 Å, so it doesn't simply lie on the face as that was cut."]}, "run_times": ["a search for a fragment's layers with the learned potential PET-MAD (102 atoms): 2,948 s on 16 vCPUs (AMD EPYC).", "anneals by molecular dynamics, and relaxations with a learned potential, and not DFT, 2 runs (92 to 93 atoms): 83 to 108 s each on one shared H100.", "relaxations with a learned potential, and not DFT, 3 runs (92 to 93 atoms): 1 to 2 s each on one shared H100.", "rev-vdW-DF2 relaxation of a slab in our DFT code, 12 runs (92 to 93 atoms): 26 to 187 s each on 16 vCPUs (AMD EPYC, Intel Xeon).", "rev-vdW-DF2 single point on a slab in our DFT code, with a search for lower electronic states, 4 runs (92 to 93 atoms): 70 to 386 s each on 16 vCPUs (AMD EPYC, Intel Xeon).", "a search for a fragment's poses with the learned potential PET-MAD (85 atoms): 53 s on 16 vCPUs (AMD EPYC).", "a search for a fragment's poses among spectators with the learned potential PET-MAD (93 atoms): 847 s on 16 vCPUs (Intel Xeon).", "r²SCAN+rVV10 single point on a slab in our DFT code, with a search for lower electronic states, 2 runs (92 to 93 atoms): 142 to 153 s each on 16 vCPUs (AMD EPYC).", "optB88-vdW single point on a slab in our DFT code, with a search for lower electronic states, 2 runs (92 to 93 atoms): 36 to 70 s each on 16 vCPUs (AMD EPYC).", "RPBE single point on a slab in our DFT code, with a search for lower electronic states, 2 runs (92 to 93 atoms): 41 to 46 s each on 16 vCPUs (AMD EPYC).", "rev-vdW-DF2 force constants of an adsorbate by finite differences in our DFT code (93 atoms): 345 s on 16 vCPUs (Intel Xeon)."]}